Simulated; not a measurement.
{"formula": "InTaO4", "space_group": "P2/c", "property": "point defect", "of": {"defect": "Ti on Ta's site"}, "method": {"name": "r²SCAN supercell at one k-point, searched from several starting structures in PBEsol, relaxed in VASP, given its energies by single points in our DFT code, corrected for its size, and set against HSE06's band edges", "program": "VASP 6.6.1 for the supercells' structures, with our DFT code for their energies, our DFT code for the band edges and the permittivity, and pydefect 0.10.1 for the correction", "known_error": "Twenty-four acceptors' levels were 0.26 eV from measured ones on average, and mostly too deep; formation energies were 0.5 eV off for Schottky and Frenkel pairs, nearly all in halides, and a like calculation of neutral oxygen vacancies was 0.8 eV off. All those tests but the oxygen vacancies' had VASP's energies for the supercells, and not our DFT code's. The cells weren't relaxed again in our DFT code, which would usually change the energies only slightly. A capture's relaxation and emission peak are more sensitive to that."}, "notes": ["Charges from +3 to −2 were calculated, in a supercell of 96 atoms whose images lie 11.3 Å apart. There, at one mean-value k-point, away from Γ, VASP relaxed 17 defect structures with PBEsol, and then, with r²SCAN, the best at each charge that the defect held. A relaxation stops, often at its first step in the second functional, once it is predicted to gain under 4 meV more in the first or 8 meV in the second, and that gain is counted. One that runs out of steps may have up to 50 meV left. The size correction (after Kumagai and Oba) uses a static permittivity of 15 to 21 by axis.", "Where Ti has a partly filled d or f shell, its levels are less sure, since r²SCAN misplaces such a shell.", "The remaining notes are on the crystal's structure and ground state.", "In a wide-gap oxide of Ti, V, Nb, Ta, Mo or W, the gap in r²SCAN is typically 0 to 15% below the measured edge of absorption, by our tests."], "caution": "Some of these results are doubtful; see the notes after them.", "structure": {"cell": {"a": 4.842, "b": 5.799, "c": 5.168, "beta": 91.31}, "sites": [["In", "2e", 0, 0.1771, 0.25], ["Ta", "2f", 0.5, 0.6732, 0.25], ["O", "4g", 0.2404, 0.1202, 0.5993], ["O", "4g", 0.2856, 0.397, 0.0633]], "relaxed_in": "r²SCAN", "starting_structure": "a measured one from the Crystallography Open Database"}, "values": {"host_band_gap_eV": 5.3, "stable_charges": null, "transition_levels": [{"charges": "+3/+2", "above_valence_band_eV": 0.66, "below_conduction_band_eV": 4.64}, {"charges": "+2/+1", "above_valence_band_eV": null, "below_conduction_band_eV": null}, {"charges": "+1/0", "above_valence_band_eV": null, "below_conduction_band_eV": null}, {"charges": "0/-1", "above_valence_band_eV": 1.12, "below_conduction_band_eV": 4.18}], "formation_energy_with_fermi_level_at_valence_band_top_eV": {"+3": null, "+2": null, "+1": null, "0": 1.85, "-1": 2.97, "-2": 8.27}, "formation_energy_with_fermi_level_in_mid_gap_eV": 0.32, "growth_for_these_energies": {"favours_the_defect": "most", "chemical_potentials_from_elements_at_0_K_eV": {"Ti": -7.78, "Ta": -8.42}, "in_equilibrium_with": ["O₂ gas at 1000 K and 1 bar", "solid In₂O₃ from the Materials Project", "solid TiO₂ from the Materials Project"]}, "unpaired_electrons": {"+3": null, "+2": null, "+1": 0, "0": 1, "-1": 0}, "capture_of_a_carrier": {"charge_before": 0, "captures": "electron", "zero_phonon_line_eV": 4.18, "relaxation_energy_eV": null, "mean_phonon_energy_meV": null, "huang_rhys_factor": null, "classical_barrier_to_nonradiative_capture_eV": null, "emission_peak_if_radiative_eV": null, "emission_width_at_300_K_eV": null}}, "ground_state": {"method": "r²SCAN", "program": "our DFT code", "energy_above_hull_meV_per_atom": 0, "magnetic_order": "none"}, "notes_on_the_results": {"notes": ["Aligned by the mean electrostatic potential, HSE06's valence-band top lies 0.74 eV below r²SCAN's, and its conduction-band bottom 0.31 eV above r²SCAN's, whose gap is 4.25 eV with the supercell's settings. These values leave out spin–orbit coupling, which hardly changes the ground state's gap. Unless it is said below, a deep level stays put while those edges move, so its depth changes by that edge's shift.", "The formation energies and levels are from single points in our DFT code with r²SCAN, at the same k-point, on the structures that VASP relaxed: the perfect cell's and the defect's at charges of +3, +2, +1, 0, −1 and −2. The elements' energies are our DFT code's too, as the chemical potentials are. The structures, the spins, the orbitals that decide which states count and the relaxation that follows a capture are VASP's. So are r²SCAN's own gap and band edges above, and the energy by which the perfect crystal traps a carrier, which therefore compares only roughly with the energies here.", "At a charge of −1, it has 6 O at 1.85 to 2.15 Å, where Ta had 6 O at 1.89 to 2.13 Å. At a charge of 0, with one unpaired electron and 74% of the atoms' spin on one O, it has 6 O at 1.83 to 2.13 Å, where Ta had 6 O at 1.89 to 2.13 Å, and lies 0.3 Å off the site. At a charge of +2, with one unpaired electron and 79% of the atoms' spin on two O, it has 6 O at 1.84 to 2.12 Å, where Ta had 6 O at 1.89 to 2.13 Å, and lies 0.5 Å off the site, and one O atom has moved 1.5 Å off its site. At a charge of +3, it has 5 O at 1.82 to 2.10 Å, where Ta had 6 O at 1.89 to 2.13 Å, and lies 0.5 Å off the site, and one O atom has moved 1.6 Å off its site.", "At a charge of +1 it or the atoms near it can rearrange, but the best such structure that was found misses being stable by 0.48 eV where it comes nearest: it has 6 O at 1.92 to 1.96 Å, where Ta had 6 O at 1.89 to 2.13 Å, and lies 0.4 Å off the site, and 2 O atoms have moved 0.7 to 0.8 Å off their sites.", "At a charge of 0 the defect can capture an electron from the conduction-band bottom, which frees 4.18 eV. The energy that the atoms then give to phonons is too sensitive to the small forces that were left on the initial structure, so it isn't given, and nor is what follows from it. Any error in HSE06's gap passes into these energies.", "The closed shell at a charge of +1 came out unstable beside a stable open one, from whose structure it wasn't started. So a lower form or spin of it may have been missed, and its energy and levels aren't settled.", "These numbers aren't settled, and are only for information. With the Fermi level at the valence-band top, the formation energy came out at 1.40 eV at a charge of +1.", "O₂ is taken as no richer than at 1000 K and 1 bar, and all else is at 0 K. With the Fermi level near enough to the valence-band top, or less than 2.33 eV below the conduction-band bottom, its energy is below zero, so it would form until it had pushed the Fermi level back.", "The level (+3/+2) lies inside r²SCAN's own valence band, and would leave the gap if it moved with that edge to HSE06's. By this method, the last hole at a charge of +3 is bound hardly more deeply, if at all, than one that traps itself in the perfect crystal, which gains 0.60 eV with its self-interaction avoided. So it may belong or pass to the host, and that charge may not be stable. This Ti has no valence electron left to give once the defect's charge is −1, so at +3 the further holes are on the host's atoms, some of which may have formed a new bond. Only the nearest neighbours are listed, so longer bonds may be left out. In such a compound of Ta, HSE06's gap may be too wide as well as too narrow, and the levels' depths err with it. The edges' error also passes into the formation energies of charged states, and of those with a shallow or localised carrier.", "With two or more holes, this defect may have a lower structure than the search found, since two O atoms can then bond, and not every pair was tried. So the values that this is likeliest to change aren't given, and the others are for the structures that were found."]}, "run_times": {"this_property": ["Our DFT code, r²SCAN single point, 8 runs: from 6 s (12 atoms, 72 k-points) to 3.7 min (96 atoms, 1 k-point, spin-polarised, charged cell) on 4 vCPUs, summing to 14 min.", "Our DFT code, HSE06 single point with band energies (12 atoms, 36 k-points, bands at 8 k-points): 49 s on 16 vCPUs (AMD EPYC).", "Our DFT code, r²SCAN single point with band energies (12 atoms, 128 k-points, bands at 4 k-points): 11 s on 4 vCPUs (AMD EPYC).", "Our DFT code, r²SCAN DFPT Γ-point phonons, permittivity and Born charges with their ground state (12 atoms, 72 k-points, further k-points of its own for the field's response): 18 s on 16 vCPUs (AMD EPYC).", "pydefect, finite-size charge corrections, 21 runs: 2 to 3 s each on 4 vCPUs, summing to 52 s.", "Its runs, timed or not, include those on the perfect crystal, and any on an element, but not those behind its hull of competing phases."]}}